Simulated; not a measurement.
{"formula": "Ca2AgRh3O8", "space_group": "R3m", "property": "Bader charges", "method": {"name": "r²SCAN, with Bader's analysis of the density", "program": "our DFT code", "known_error": "In our tests on over 100 crystals, our DFT code's and VASP's mean charges of an element differed by 0.01 e in the median, and by about 0.3 e at most, in perchlorates, where our DFT code's match a calculation with all the electrons."}, "notes": ["Sites are numbered by element in the order of the structure's list, and are given only where an element's atoms differ by 0.05 e or more.", "A Bader charge is not an oxidation state: in a salt it's usually smaller, and in an alloy it also counts how the atoms share the space.", "Our own script averages the atoms' charges, and gives any maximum of the density on a bond between two like atoms of a non-metal or metalloid to those atoms.", "The remaining notes are on the crystal's structure and ground state.", "r²SCAN can choose the wrong magnetic order, or give one to a crystal that really has none."], "caution": "The crystal's structure or ground state is in some doubt; see the notes after the results.", "values": {"mean_charges_e": {"Ag": 0.68, "Ca": 1.58, "Rh": 1.49, "O": -1.04}, "charges_of_unlike_sites_e": {"O1": -1.02, "O2": -0.94, "O3": -1.0, "O4": -1.12}, "mean_basin_volumes_Å3": {"Ag": 21.4, "Ca": 12.5, "Rh": 11.9, "O": 12.3}}, "structure": {"cell": {"a": 6.262, "c": 15.953}, "sites": [["Ag", "3a", 0, 0, 0], ["Ca", "3a", 0, 0, 0.2499], ["Ca", "3a", 0, 0, 0.6308], ["Rh", "9b", 0.1672, 0.8328, 0.4618], ["O", "3a", 0, 0, 0.3968], ["O", "3a", 0, 0, 0.8591], ["O", "9b", 0.1495, 0.8505, 0.7327], ["O", "9b", 0.1855, 0.8145, 0.1951]], "relaxed_in": "r²SCAN", "starting_structure": "a calculated one from the Alexandria database"}, "ground_state": {"method": "r²SCAN", "program": "our DFT code", "energy_above_hull_meV_per_atom": 69, "magnetic_order": "antiferromagnetic"}, "notes_on_the_results": {"notes": ["The remaining notes are on the crystal's structure and ground state.", "In its magnetic order, a distortion shifts atoms by up to 0.01 Å, which is averaged out in the structure that is given.", "Without a U, the gap in r²SCAN of a compound with moments on an open d shell can be several times too narrow.", "The ground state leaves out spin–orbit coupling, which is strong on Rh, and can change or remove the moments, and with them the order and any gap."]}, "run_times": {"this_property": ["Our DFT code, r²SCAN single point with Bader charges (28 atoms, 108 k-points, spin-polarised): 98 s on 16 vCPUs (AMD EPYC)."]}}